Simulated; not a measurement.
{"property": "capture of carriers at a defect's level", "host": "β-Ga₂O₃", "formula": "Ga2O3", "space_group": "C2/m", "defect": "S on a site of O next to a vacancy of O", "symbol": "S_O–v_O", "level": "(+2/+1)", "lies_on": "site 1 of O's 3 kinds (3 Ga at a mean 1.91 Å in the crystal) and site 2 of O's 3 kinds (4 Ga at a mean 2.01 Å in the crystal)", "method": "Every value is calculated by DFT, and not measured, in our plane-wave PAW DFT code. Each is under its method's name: the screened hybrid HSE06; DD-r²SCAN, which is r²SCAN with a share of 1/ε∞ = 0.265 of unscreened exact exchange; the middle-range hybrid HISS; or plain r²SCAN, whose gap is too narrow. The cell has 170 sites, on r²SCAN's lattice, with one mean-value k-point and smooth cutoffs centred on 510 eV (HSE06 and HISS) and 540 eV (DD-r²SCAN and r²SCAN). Each charge's start came from a search of many sites, shapes and spins in r²SCAN and HSE06, on an earlier build. HSE06 relaxed those starts. To find two states that a downhill path joins, one charge's structure is then given the other charge and relaxed. Each method relaxed both states at those spins, and followed each along the line through the minima, with closed shells kept unpolarised. Lower electronic states were searched for at both minima's structures, and not at the other points. The points take a looser SCF tolerance than the default, which moved a test's energy by under 0.2 meV. Where the carrier leaves its orbital on the defect, the difference of the two curves is extended as a straight line. Levels have Kumagai and Oba's correction (Phys. Rev. B 89, 195205), and count from that method's own band edges. The ions beyond the cell are added, as a second vibration that a point charge displaces, to the relaxation energies, Huang–Rhys factors, light, barriers and cross-sections. Cross-sections follow Alkauskas, Yan and Van de Walle (Phys. Rev. B 90, 075202), on each method's anharmonic curves. All take HSE06's electron–phonon coupling with the bands within 26 meV of the edge, uncorrected for the cell's charge, and a point charge's Sommerfeld factor at HSE06's harmonic mean mass. That analysis is by our own code. There is no spin–orbit coupling, dispersion term, vibrational entropy or narrowing of the gap by vibrations.", "lab_check": {"result": "This kind missed most of the marks that were set before it was compared with measurements. Only its levels passed. The figures are HSE06's, mostly for Si, Ge and GaN, and no gate oxide or silicon nitride was checked.", "levels": "Passed in HSE06 and DD-r²SCAN, and missed in the other two. 55 of 57 were found, and missed by 0.13 eV on average (10% of the gap), and by up to 0.67. DD-r²SCAN's missed by 0.13, HISS's by 0.18 and r²SCAN's by 0.28. Differences within a host missed by 0.14 eV, which is 90% of their mean size, though those over 0.2 eV had the right sign in 93% of pairs. The only three in oxides (Ga₂O₃ and ZnO) were all about 0.4 eV too shallow (34 to 71% of their depth). HSE06's gaps of GaN and AlN are 8% too narrow, and the other hybrids' 5 to 16% too wide. Oxides' gaps may be further off.", "relaxation_energies": "Missed. 20 were too large by 0.17 eV on average (53% of the measured mean), as an offset and not a factor, and the other hybrids' were larger still. In GaN about 0.07 eV of that comes from how the measured ones are defined. Changes within a host were good to 28%, and those over 0.1 eV had the right sign in 96% of pairs. Ten phonon energies were 37% too low, largely as they leave out the ions beyond the cell.", "light": "Missed. All 16 energies were too low, by 0.45 eV on average (17%; DD-r²SCAN's missed by 12% and HISS's by 11%) and by up to 1.3 in ZnO, though changes over 0.2 eV within a host all had the right sign. Ten widths in GaN were within 11% on average, but their order was unreliable.", "cross_sections": "Missed badly. 30 of 44 got a value. The 16 that release under three times their relaxation energy were off by a median factor of 10, and by up to 10⁵. The other 14 were off by a median factor of about 6,000, and by up to 10¹⁰ or more, nearly all too low, as were all 7 at attractive centres.", "barriers": "Missed. The cross-sections' own had a value for only 11, which missed by 0.02 eV on average, or as much as their size. Of the 16 classical barriers on the curves, 8 were under 0.1 eV, and the rest were 0.12 to 2.3 eV. So a high barrier or a small cross-section here doesn't show that the real capture is slow."}, "known_error": "A random sample, of 69 levels of 25 defects, was repeated in HSE06 in a cell about twice as large, at one k-point. In gaps over 2 eV the levels moved by 0.3% of the gap on average, the relaxation energies by 1.5% of their mean and the barriers by 5% of theirs. In narrower gaps those were 1.3%, 7% and 27%, the last mostly in a few cases. Cross-sections typically moved under twofold, but at worst by over 10⁵ (in Ge). By the later, fuller set of those repeats, about one in nine distances between the minima, and one in seven Huang–Rhys factors, moved by 10% or more. Searching 26 crossings in all coordinates changed their barriers by about 20% of their mean, and lowered 5 by over 0.1 eV. In a small cell, VASP's HSE06 repeated 172 sums of the two relaxation energies to 0.3% of their mean in the wider gaps, and to 0.5% in the narrower. In one more it ended in another electronic state, and was 55% higher. A barrier that rests on an extended curve is rough. Searching 61 defects again, with three times the random moves, found a lower state at 7 of their 183 stable charges (4%).", "definitions": "Q is the mass-weighted distance along the straight line from the higher charge's minimum (x = 0) to the lower's (x = 1). A charge's relaxation energy is its energy at the other's structure above its own minimum. Its phonon energy is from the cell's curvature along Q about that minimum, and its Huang–Rhys factor counts the phonons in its relaxation. A barrier on the curves is the least classical energy at which the two states meet, with the carrier at its band's edge. Tunnelling or a crossing off the line can make a real activation energy far lower, and a repulsive centre's field adds to it. Marcus's is (released − λ)²/4λ, for the mean relaxation energy λ, where the two are within twofold. A capture is inverted if it releases more than the final charge's relaxation energy. Light's energies are vertical ones, between the level and that band's edge. They're given where they lie in the gap and both charges keep the carrier on the defect, and don't show that it glows. A width is at half height, for a Gaussian. It takes one vibration along the line for all those in the cell, and so is narrower than they would give wherever soft and stiff ones both take part. A cross-section is for direct capture by many phonons alone, into one final structure, and is the coefficient over √(3kT/m), with the density-of-states mass. It leaves out capture through excited or hydrogen-like states, other vibrations, Auger capture and light, so a real one can be far larger. The carrier is taken to be in its band, though many oxides trap holes by themselves. A host's atom between the sites, with an empty site beside it, has sometimes just swung aside by about 1 Å, with its bonds whole. A small v is a vacancy.", "notes_with_values_in_HSE06_unless_they_name_another_method": ["In this host HSE06 traps a hole with no defect, about 0.24 eV from its band's edge. So a defect binds one only by as much as its level is deeper than that.", "Some of these results are doubtful; see the notes after them."], "band_gap_eV": {"HSE06": 4.21, "DD-r²SCAN": 5.54, "HISS": 5.39, "r²SCAN": 3.02}, "level_above_valence_band_eV": {"HSE06": 4.06, "DD-r²SCAN": 4.83, "HISS": 4.89, "r²SCAN": 3.07}, "distance_between_the_minima_u½Å": {"HSE06": 2.7, "DD-r²SCAN": 2.98, "HISS": 3.06, "r²SCAN": 2.2}, "longest_move_of_an_atom_Å": {"HSE06": 0.15, "DD-r²SCAN": 0.18, "HISS": 0.18, "r²SCAN": 0.12}, "part_of_each_relaxation_energy_from_ions_beyond_the_cell_eV": 0.3, "states": [{"charge": 2, "net_spin_μB": 0, "structure_in_HSE06": "One S lies 0.54 Å from a 3-fold site of O, with 4 Ga at 2.23 to 2.86 Å and 4 O at 2.81 to 2.86 Å. A 4-fold site of O is empty, 2.50 Å from the S. Of the host's other atoms, these have drawn together: Ga–O from 3.30 to 2.04 Å and Ga–Ga from 3.62 to 2.79 Å.", "relaxation_energy_eV": {"HSE06": 1.01, "DD-r²SCAN": 1.24, "HISS": 1.3, "r²SCAN": 0.74}, "phonon_energy_meV": {"HSE06": 29, "DD-r²SCAN": 30, "HISS": 30, "r²SCAN": 28}, "Huang_Rhys_factor": {"HSE06": 29.0, "DD-r²SCAN": 35.0, "HISS": 37.0, "r²SCAN": 20.0}}, {"charge": 1, "net_spin_μB": 1, "structure_in_HSE06": "One S lies 0.52 Å from a 3-fold site of O, with 4 Ga at 2.22 to 2.85 Å and 4 O at 2.81 to 2.86 Å. A 4-fold site of O is empty, 2.56 Å from the S. Of the host's other atoms, these have drawn together: Ga–O from 3.30 to 2.10 Å and Ga–Ga from 3.62 to 2.87 Å.", "relaxation_is_a_rough_one_from_an_extended_curve_in": "HSE06, DD-r²SCAN, HISS and r²SCAN", "relaxation_energy_eV": {"HSE06": 0.82, "DD-r²SCAN": 0.92, "HISS": 0.97, "r²SCAN": 0.58}, "phonon_energy_meV": {"HSE06": 21, "DD-r²SCAN": 26, "HISS": 26, "r²SCAN": 15}, "Huang_Rhys_factor": {"HSE06": 29.0, "DD-r²SCAN": 28.0, "HISS": 30.0, "r²SCAN": 23.0}}], "electron_capture": {"reaction": "S_O–v_O(+2) + e⁻ → S_O–v_O(+1)", "centre": "attractive", "energy_released_eV": {"HSE06": 0.15, "DD-r²SCAN": 0.71, "HISS": 0.5, "r²SCAN": -0.05}, "barrier_rests_on_an_extended_curve_in": "HSE06, DD-r²SCAN, HISS and r²SCAN", "barrier_on_the_curves_eV": {"DD-r²SCAN": 0.01, "HISS": 0.06}, "Marcus's_barrier_eV": {"HSE06": 0.16, "DD-r²SCAN": 0.03, "HISS": 0.09, "r²SCAN": 0.19}, "absorbed_light_that_frees_the_carrier_eV": {"HSE06": 1.16, "DD-r²SCAN": 1.96, "HISS": 1.8, "r²SCAN": 0.69}, "doubts_on_the_cross_section": "A value over 1.6e-13 cm² passes what s-wave scattering allows at 300 K, so it only shows that the capture is very fast.", "direct_multiphonon_cross_section_at_300_K_cm²": {"HSE06": 5.4e-14, "DD-r²SCAN": 1e-11, "HISS": 1.7e-12, "r²SCAN": 8e-15}, "its_range_among_the_hybrids_in_decades": 2.3, "in_HSE06": {"coupling_eV_per_u½Å": 0.3, "coupling_taken_at": "S_O–v_O(+1)", "Sommerfeld_factor_at_300_K": 15.0, "coefficient_at_300_K_cm³_per_s": 1.2e-06, "cross_section_cm²": {"150 K": 9.3e-15, "450 K": 1.2e-13}, "its_activation_energy_near_300_K_eV": 0.06}}, "hole_capture": {"reaction": "S_O–v_O(+1) + h⁺ → S_O–v_O(+2)", "centre": "repulsive", "energy_released_eV": {"HSE06": 4.06, "DD-r²SCAN": 4.83, "HISS": 4.89, "r²SCAN": 3.07}, "barrier_rests_on_an_extended_curve_in": "r²SCAN", "Marcus's_barrier_eV": {"HSE06": "over 2.5", "DD-r²SCAN": "over 2.5", "HISS": "over 2.5", "r²SCAN": 2.19}, "emitted_light_eV": {"HSE06": 3.05, "DD-r²SCAN": 3.58, "HISS": 3.59, "r²SCAN": 2.33}, "its_width_at_0_K_eV": {"HSE06": 0.54, "DD-r²SCAN": 0.56, "HISS": 0.57, "r²SCAN": 0.51}, "doubts_on_the_cross_section": "In HSE06 the capture releases over three times its relaxation energy, where one vibration gives far too little, and other routes usually take over. A point charge overstates the repulsion of so heavy or weakly screened a carrier.", "direct_multiphonon_cross_section_at_300_K_cm²": {"HSE06": "under 1e-24", "DD-r²SCAN": "under 1e-24", "HISS": "under 1e-24", "r²SCAN": "under 1e-24"}, "in_HSE06": {"coupling_eV_per_u½Å": 0.0057, "coupling_taken_at": "S_O–v_O(+1)", "Sommerfeld_factor_at_300_K": 1.4e-05}}, "agreement_between_methods": {"the_level_lies": {"in the gap's upper half": "HSE06, DD-r²SCAN and HISS", "outside the gap": "r²SCAN"}, "the_lower_barrier_on_the_curves_is": {"the electron's": "HSE06, DD-r²SCAN, HISS and r²SCAN"}, "the_electron's_capture_is": {"not inverted": "HSE06, DD-r²SCAN, HISS and r²SCAN"}, "the_hole's_capture_is": {"inverted": "HSE06, DD-r²SCAN, HISS and r²SCAN"}, "range_of_λ_among_the_hybrids_as_percent_of_its_mean": 21}, "atoms_in_HSE06": {"orbital_that_takes_the_carrier": "By Löwdin's projections at x = 0.75 and one k-point, which can make like atoms differ, it has 16% on Ga3 (mostly p), 9% on Ga5 (mostly p) and 9% on Ga1 (mostly p), and 15% on the half of the atoms that is furthest from the defect.", "bonds_and_near_distances_that_change_most_Å_from_+2_to_+1": ["Ga6–Ga3 4.475 → 4.241", "Ga1–Ga3 3.318 → 3.111", "Ga6–Ga1 4.467 → 4.267", "Ga7–O2 2.233 → 2.148", "Ga6–O6 2.043 → 2.103", "O3–Ga8 2.119 → 2.061", "O5–Ga3 1.842 → 1.898", "O3–Ga3 2.048 → 2.099", "O4–Ga1 1.833 → 1.882"], "shortest_distances_between_a_vacancy's_neighbours_Å": ["Ga–Ga 3.32 → 3.11 (3.11 in the perfect crystal)", "Ga–Ga 3.38 → 3.18 (3.04 in the perfect crystal)", "Ga–Ga 3.47 → 3.31 (3.11 in the perfect crystal)", "Ga–Ga 4.48 → 4.24 (3.45 in the perfect crystal)", "Ga–Ga 4.47 → 4.27 (3.28 in the perfect crystal)", "Ga–Ga 4.52 → 4.33 (3.45 in the perfect crystal)"], "columns": "atom | place at x = 0, in Å from the defect's middle | move to x = 1, in Å | moments at x = 0 and 1, in μB | Bader charges likewise", "nearest_atoms": ["S1 | -0.51 0.69 -0.91 | -0.01 0.04 -0.04 | 0.00 0.04 | -0.96 -0.98", "Ga1 | -1.62 -0.84 0.28 | 0.11 0.00 0.05 | 0.00 0.11 | 1.87 1.77", "Ga2 | -1.53 0.79 -2.90 | -0.01 0.01 -0.01 | 0.00 0.01 | 1.85 1.84", "Ga3 | 0.32 -2.37 2.49 | 0.02 0.11 -0.10 | 0.00 0.19 | 2.01 1.77", "Ga4 | -1.40 2.44 0.33 | -0.01 0.00 0.00 | 0.00 0.01 | 1.95 1.95", "Ga5 | 0.28 1.00 2.52 | 0.01 -0.08 -0.06 | 0.00 0.11 | 2.01 1.91", "O1 | 0.08 -0.70 3.41 | -0.07 0.01 0.08 | 0.00 0.05 | -1.33 -1.34", "O2 | -1.48 -2.14 1.68 | -0.08 -0.09 -0.01 | 0.00 0.06 | -1.33 -1.35", "Ga6 | 2.69 -0.69 -0.91 | -0.08 0.00 0.08 | 0.00 0.03 | 1.96 1.94", "O3 | 0.48 -3.71 0.95 | 0.00 -0.05 -0.02 | 0.00 0.02 | -1.34 -1.34", "O4 | -3.41 -0.72 -0.11 | 0.07 0.00 0.01 | 0.00 0.00 | -1.34 -1.34", "Ga7 | -1.38 -3.82 0.20 | -0.01 0.01 0.02 | 0.00 0.01 | 2.04 2.05", "O5 | -0.05 -3.83 3.55 | 0.04 0.07 -0.05 | 0.00 0.00 | -1.34 -1.34", "O6 | 4.73 -0.69 -0.96 | -0.03 0.00 0.01 | 0.00 0.00 | -1.34 -1.35", "Ga8 | 0.34 -5.32 2.33 | 0.00 0.04 0.00 | 0.00 0.00 | 2.05 2.05"]}, "curves_in_HSE06": {"columns": "x | Q in u½Å | the cell's energy in eV above its own minimum, of S_O–v_O(+2) | of S_O–v_O(+1). Brackets mark a point that the curve leaves out, as one charge's electrons are changing their state there or before it, and a dash one that wasn't obtained.", "points": ["-1.93 | -5.21 | 2.598 | (2.828)", "-1.41 | -3.81 | 1.398 | (1.643)", "-0.92 | -2.49 | 0.599 | (0.846)", "-0.44 | -1.20 | 0.139 | (0.370)", "0.00 | 0.00 | 0.000 | (0.163)", "0.25 | 0.68 | 0.045 | (0.108)", "0.50 | 1.35 | 0.178 | (0.062)", "0.75 | 2.03 | 0.401 | 0.020", "1.00 | 2.70 | 0.713 | 0.000", "2.07 | 5.60 | 3.020 | 0.618", "2.56 | 6.93 | 4.549 | 1.408", "3.07 | 8.31 | (6.389) | 2.599"]}, "host_crystal": {"primitive_cell_Å": ["0.0000 3.0398 0.0000", "-1.3888 0.0000 5.6410", "6.1283 -1.5199 0.0022"], "supercell_matrix": [[-2, -2, -1], [-4, 1, 0], [1, -1, -2]], "nearest_image_Å": 12.6, "means_over_directions_in_r²SCAN": {"optical_permittivity": 3.78, "static_permittivity": 11.0, "mean_longitudinal_optical_phonon_meV": 80}, "masses_of_one_band_and_valley_in_HSE06": {"electron": {"density_of_states": 0.27, "harmonic_mean": 0.27}, "hole": {"density_of_states": 3.7, "harmonic_mean": 3.6}}}, "notes_on_the_results": {"notes_with_values_in_HSE06_unless_they_name_another_method": ["This S_O–v_O(+1) lies 0.46 eV above the lowest that was found at that charge, which lies on site 1 of O's 3 kinds (3 Ga at a mean 1.91 Å in the crystal) and site 1 of O's 3 kinds (3 Ga at a mean 1.91 Å in the crystal). The level between the two charges' lowest states, which needs a change of site, is at 3.60 eV from the valence band's edge.", "S_O–v_O(+1) is never the lowest charge (a negative U), by at least 0.59 eV: +2 and 0 are equal at 3.01 eV from the valence band's edge, though their lowest states and its own aren't all on one kind of site.", "In r²SCAN the level lies outside the gap, so one of the two charges would give up its carrier to a band."]}, "run_times": ["HSE06 relaxation and search for lower electronic states in our DFT code, 4 runs (169 atoms): 22 to 34 s each on one H100.", "HSE06 in our DFT code: both charges' relaxations, the points of both curves, and the searches for lower electronic states (169 atoms): 193 s on one H100.", "HSE06 relaxation of the perfect supercell, and band edges in the primitive cell, in our DFT code (170 atoms): 19 s on one H200.", "HSE06 electron–phonon couplings with the band edges in our DFT code (169 atoms): 110 s on one H100.", "DD-r²SCAN in our DFT code: both charges' relaxations, the points of both curves, and the searches for lower electronic states (169 atoms): 255 s on one H100.", "DD-r²SCAN relaxation of the perfect supercell, and band edges in the primitive cell, in our DFT code (170 atoms): 17 s on one H200.", "HISS in our DFT code: both charges' relaxations, the points of both curves, and the searches for lower electronic states (169 atoms): 257 s on one H100.", "HISS relaxation of the perfect supercell, and band edges in the primitive cell, in our DFT code (170 atoms): 51 s on one H200.", "r²SCAN in our DFT code: both charges' relaxations, the points of both curves, and the searches for lower electronic states (169 atoms): 850 s on 32 vCPUs (AMD EPYC 9755).", "r²SCAN relaxation of the perfect supercell, and band edges in the primitive cell, in our DFT code (170 atoms): 20 s on 32 vCPUs (AMD EPYC)."]}